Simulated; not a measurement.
{"formula": "PbCrVO5", "space_group": "C2/c", "property": "relaxed structure and formation energy", "method": {"name": "r²SCAN+U (U = 1 eV on Cr and 1 eV on V)", "program": "dft", "known_error": "On oxides and halides with a U in our tests, it missed measured formation enthalpies by 0.03 eV per atom and volumes by 1% on average. Its competing phases and elements may have used any of our builds. Put on one zero, their energies agreed within 0.13 meV per atom in nine of ten, but about one magnetic run in fifty ended in another state."}, "notes": ["A learned potential took the relaxation's first steps, and DFT finished it. No distortion of lower symmetry was looked for, except any that an order of spins or orbitals brings, so the crystal may be unstable against one.", "The values with spin–orbit coupling rest on a further run, with no atom moved and the spins started along c. All the others leave it out. In our tests on four compounds of Pb, formation energies lay 0.12 eV per atom below measured enthalpies on average without the coupling, and 0.03 below with it.", "The hull is built from a list of measured and predicted phases of these elements, in the same method. Most of those were relaxed by a learned potential and then loosely by DFT, which in a few left the potential's cell as it was.", "The energies of the metals with a U, and of O₂, F₂ and Cl₂, each have a shift that is fitted to measured formation enthalpies.", "A label such as O1 counts that element's sites, in the structure's order.", "The formation energy is relative to fcc Pb, Cr's fitted energy, V's fitted energy and O₂'s fitted energy.", "Our list of phases has no other structure of this formula, so none was compared.", "In our tests on oxides, the gap in r²SCAN with a U missed measured ones by 0.5 eV on average, and was about as often too wide as too narrow.", "r²SCAN+U can choose the wrong magnetic order, or give one to a crystal that really has none."], "structure": {"cell": {"a": 6.983, "b": 9.179, "c": 7.314, "beta": 115.26}, "sites": [["Pb", "4e", 0, 0.3064, 0.25], ["Cr", "4a", 0, 0, 0], ["V", "4e", 0, 0.6881, 0.25], ["O", "4e", 0, 0.065, 0.25], ["O", "8f", 0.094, 0.2039, 0.6086], ["O", "8f", 0.1989, 0.4209, 0.9044]], "relaxed_in": "r²SCAN+U (U = 1 eV on Cr and 1 eV on V)", "before_relaxation": {"source": "a calculated one from the Alexandria database", "space_group": "C2/c", "cell": {"a": 7.114, "b": 9.337, "c": 7.444, "beta": 115.34}, "sites": [["Pb", "4e", 0, 0.3061, 0.25], ["Cr", "4a", 0, 0, 0], ["V", "4e", 0, 0.6867, 0.25], ["O", "4e", 0, 0.0677, 0.25], ["O", "8f", 0.0935, 0.2047, 0.6088], ["O", "8f", 0.1985, 0.4232, 0.9039]]}}, "values": {"formation_energy_eV_per_atom": -2.145, "energy_above_hull_meV_per_atom": 43, "band_gap_eV": 1.5, "gap_is_direct": false, "least_direct_gap_eV": 1.68, "density_g_per_cm3": 6.11, "volume_Å3_per_atom": 13.25, "magnetic_order": "antiferromagnetic", "kind_of_order_is_decided_in_this_method": true, "net_moment_μB_per_formula_unit": 0.0, "formation_energy_with_spin_orbit_eV_per_atom": -2.107, "band_gap_with_spin_orbit_eV": 1.53, "dimensions_of_bonding": 3, "is_polar": false, "nearest_neighbours_Å": {"V–O": 1.69, "Cr–O": 1.92, "Pb–O": 2.22}, "neighbours": {"Pb": "7 O (1 at 2.22 and 6 at 2.57 to 2.85 Å)", "Cr": "6 O (2 at 1.92, 2 at 2.03 and 2 at 2.05 Å) [CrO₆ octahedron, angles 85 to 95°]", "V": "4 O (2 at 1.69 and 2 at 1.75 Å) [VO₄ tetrahedron]", "O1": "2 Cr at 1.92 Å (144° apart) and 1 Pb at 2.22 Å", "O2": "1 V at 1.75 Å, 1 Cr at 2.03 Å (V–O–Cr 128°) and 2 Pb at 2.57 and 2.59 Å", "O3": "1 V at 1.69 Å, 1 Cr at 2.05 Å (V–O–Cr 150°) and 1 Pb at 2.85 Å"}, "shortest_distances_of_other_pairs_Å": {"Pb–Cr": 3.35, "Cr–V": 3.4, "Pb–V": 3.5, "Cr–Cr": 3.66, "Pb–Pb": 3.97, "V–V": 3.99}, "lowest_mixture_of_other_formulas": [{"formula": "Pb2V2O7", "space_group": "P2_1/c", "share_of_atoms": 0.688, "formation_energy_eV_per_atom": -2.102, "structure_is_from": "the Materials Project"}, {"formula": "Cr2O3", "space_group": "R-3c", "share_of_atoms": 0.312, "formation_energy_eV_per_atom": -2.375, "structure_is_from": "the Materials Project"}], "energy_above_that_mixture_meV_per_atom": 43}, "notes_on_the_results": {"notes": ["Through its 7 O, Pb shares edges with 2 Pb, 4 Cr and 1 V, and corners with 4 V. Through its 6 O, Cr shares edges with 4 Pb, and corners with 2 Cr (Cr–O–Cr 144°) and 4 V. Through its 4 O, V shares an edge with 1 Pb, and corners with 4 Pb and 4 Cr.", "Occupations of the d shells' natural orbitals, out of 1 for each spin, with U = 1 eV on Cr and 1 eV on V: Cr, majority 0.98, 0.97 × 2, 0.32, 0.25 and minority 0.26, 0.20, 0.13, 0.10, 0.07; V, 0.36, 0.35, 0.33, 0.31, 0.27 in both spins.", "The band gap is indirect, from the zone-boundary point k = (0.5, 0.5, −0.5) to Γ. The least direct gap lies at Γ. Here k is in the reciprocal axes of the conventional cell."]}, "run_times": {"relaxation_and_ground_state": ["The learned potential PET-OMat, first guess at the structure, which DFT may not use (16 atoms): 12 s on 4 vCPUs (AMD EPYC).", "r²SCAN+U single point, 2 runs (16 atoms): 11 s (45 k-points, spin-polarised) and 15 s (100 k-points, light settings) on 4 vCPUs.", "r²SCAN+U single point, 16 runs (spin-polarised): from 4 s (16 atoms, 96 k-points, light settings) to 1.7 min (32 atoms, 60 k-points, light settings) on 16 vCPUs, summing to 5.8 min.", "r²SCAN+U relaxation, 2 runs (16 atoms, spin-polarised): 20 s (100 k-points, 7 steps) and 52 s (45 k-points, 5 steps) on 16 vCPUs (Intel Xeon).", "r²SCAN+U single point with band energies, 5 runs (16 atoms, spin-polarised): from 8 s (30 k-points, bands at 17 k-points) to 1.9 min (175 k-points, bands at 204 k-points) on 16 vCPUs (Intel Xeon), summing to 3.0 min.", "r²SCAN+U+SOC single point with band energies (16 atoms, 30 k-points, bands at 17 k-points): 22 s on 16 vCPUs (Intel Xeon).", "Together these used 2.8 vCPU-hours."]}}